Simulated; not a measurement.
{"capacitor": "A film of polar (Pca2₁) Hf₀.₅Zr₀.₅O₂ (111), 6 cation planes thick, at the polar bulk's lattice, between Pt(111) electrodes, with 1/2 O added and 1/2 H added for each outermost cation at the top face", "model": "It's a periodic stack at 0 K, which starts as one domain with abrupt, coherent interfaces, though the search may move their outermost anions. One slab of the electrode joins the film's top to the next image's bottom, which shorts the capacitor. The cell's area is 45.3 Å², each plane has 4 of the film's cations, and the electrodes are strained onto it. The alloy is one ordered arrangement, with the same composition in every layer, so its gap can differ from a random alloy's. Unless a change is named, the film starts stoichiometric, with each face ending in a whole plane of O, one for each outermost cation. Its polar axis is at about 55° to its normal. Polarisation is counted from the cubic fluorite's, with every O kept between its two planes of cations.", "method": "Plane-wave PAW DFT in VASP 6.6.1 at 520 eV, with 4 irreducible k-points, Gaussian smearing of 0.15 eV and no spin. For each face the learned potential PET-MAD proposed structures, from a basin-hopping search of the registry and the outermost atoms' places, at one orientation of the electrode. Where it found several low ones, they were ranked by three DFT steps each, in a film of 4 cation planes whose middle was held as in the bulk. The whole stack's atoms and its third cell vector were then relaxed in r²SCAN+rVV10, with PET-MAD proposing the steps. Every other method is a single point on that structure. A barrier is the distance from the Fermi level to the film's band edge, extrapolated to its outermost cations along the straight line of the electrostatic potential at its middle's atoms, whose slope is the field. In a polar (001) fluorite that line is fitted with a tail from each face, which falls to 31% a plane, so its field is the one that the middle would have without the faces' distortions. r²SCAN+rVV10's edges are those of a crystal that repeats the film's middle, on a Γ-centred mesh and without spin–orbit coupling. Each other method's edges are those, moved by its difference from r²SCAN+rVV10 in the bulk. r²SCAN+rVV10, PBEsol, LDA and RPBE, whose gaps are too small, are each self-consistent in the whole stack, as is TASK, whose gap is wider. The values with HSE06's edges keep r²SCAN+rVV10's potential and Fermi level in the stack. The polarisation is the Berry phase of the crystal that repeats the middle, and the displacement field adds the electrons' response to the film's field, by PBEsol's optical permittivity. A layer's offset is null where it lacks a fifth or more of the bulk's anions. A contact is a pair within 1.2 times the sum of its covalent radii, and isn't a bond where anions lie between two metals.", "known_errors": "These ideal interfaces miss our marks against measured ones, which are rough, oxidised and full of defects. Our 52 barriers with HSE06's edges are a mean of 0.6 eV (28%) off, counting three that we couldn't calculate as wholly wrong, and their changes between electrodes 0.47 eV (94%), with 71% of signs right. In GaN the Fermi level always came out too near the valence band, by up to 1.2 eV. In our own tests, HSE06 in the whole stack differed from its edges alone by a mean of 0.15 eV, and by up to 0.7 (25%). An electrode twice as thick moved two stacks' barriers by up to 0.07 eV (3%), and Quantum ESPRESSO matched VASP's PBEsol barriers to a mean of 0.01 eV (under 1%). The barriers' changes on switching also miss our mark. Eight are a mean of 0.7 eV (130%) from measured ones, which is worse than guessing no change. SrRuO₃'s screening length on BaTiO₃ is 2.1 and 3.4 times two measured ones. An electrode twice as thick moved two stacks' changes by 0.05 eV (14 and 10%). The four built-in voltages that we checked against measurements were a mean of 1.3 V (about 190%) off, and two had the wrong sign. These energies have no measured values to be checked against. Faces of nearly the same energy can have very different barriers, and the search can miss a lower one. Between HfO₂, Hf₀.₅Zr₀.₅O₂ and ZrO₂ on one electrode, beyond the usual shift between those films, 30% of the barriers differed by over 0.25 eV (14% of their mean), and the worst by 2.5 eV, which can reverse the change on switching. So such a difference may come from the face that was found, and not from the film or electrode.", "numerical_checks": {"polarised_upwards": "The relaxation took 6 DFT points, and left a largest force of 0.022 eV/Å. A single point with spin ended with no moment over 0.05 µB. A finer k-mesh moves PBEsol's barriers by up to 0.019 eV (0.5% of its gap), and the voltage across the film from 0.248 to 0.243 V (by 2%).", "polarised_downwards": "The relaxation took 6 DFT points, and left a largest force of 0.024 eV/Å. A single point with spin ended with no moment over 0.05 µB. A finer k-mesh moves PBEsol's barriers by up to 0.018 eV (0.4% of its gap), and the voltage across the film from 0.501 to 0.498 V (by 1%)."}, "doubts": ["Some of these results are doubtful; see the notes after them."], "the_film's_bulk": {"lattice": "stress-free", "atoms_in_its_cell": 12, "that_cell's_r²SCAN+rVV10_edges_A": [5.245, 5.035, 5.057], "angles_deg": [90.0, 90.0, 90.0], "gaps_eV": {"r²SCAN+rVV10": 4.59, "PBEsol": 4.03, "LDA": 3.97, "RPBE": 4.14, "TASK": 5.33, "HSE06": 5.75}, "the_polar_phase's_r²SCAN+rVV10_polarisation_across_the_film_uC_per_cm2": 31.9, "its_PBEsol_optical_permittivity": 5.31}, "the_electrodes": {"crystal": "fcc Pt", "face": "Pt(111)", "r²SCAN+rVV10_bulk_a_b_c_A": [3.935, 3.935, 3.935], "principal_strains_to_fit_the_film_percent": [-0.5, -3.1], "atomic_planes": 5, "atoms_in_its_first_plane": {"Pt": 7}}, "on_switching": {"about": "Each polarity has its own lowest interfaces, so these include any change in their bonding or registry, which a real electrode may not follow. The effective screening length is ε₀ times the barrier's change over the displacement field's, and is negative where that bonding outweighs the imperfect screening.", "the_bottom_electrode": {"electron_barrier_with_the_polarisation_pointing_away_less_towards_it_eV": {"r²SCAN+rVV10": 0.14, "PBEsol": 0.13, "LDA": 0.12, "RPBE": 0.12, "TASK": 0.18, "the_methods_agree_in_sign": "yes", "PBEsol_on_a_finer_k-mesh": 0.1}, "r²SCAN+rVV10_effective_screening_length_A": 0.021}, "the_top_electrode": {"electron_barrier_with_the_polarisation_pointing_away_less_towards_it_eV": {"r²SCAN+rVV10": 0.16, "PBEsol": 0.13, "LDA": 0.13, "RPBE": 0.16, "TASK": 0.22, "the_methods_agree_in_sign": "yes", "PBEsol_on_a_finer_k-mesh": 0.16}, "r²SCAN+rVV10_effective_screening_length_A": 0.024}, "built-in_voltage_as_the_top's_electron_barrier_less_the_bottom's_interpolated_to_no_displacement_field_V": {"r²SCAN+rVV10": 0.44, "PBEsol": 0.4, "LDA": 0.4, "RPBE": 0.41, "TASK": 0.51, "the_methods_agree_in_sign": "yes"}, "mean_of_the_two_electron_barriers_upwards_less_downwards_eV": {"r²SCAN+rVV10": -0.01, "PBEsol": 0.0, "LDA": 0.0, "RPBE": -0.02, "TASK": -0.02, "the_methods_agree_in_sign": "too close to tell"}, "energy_polarised_upwards_less_downwards_J_per_m2": {"the_methods_agree_in_sign": "yes", "PBEsol_on_a_finer_k-mesh": -0.14}}, "what_the_change_does": {"about": "These are against the same capacitor with no change. The changed face was searched afresh, so they include any change in its reconstruction or registry, which can outweigh a small change's own effect. The O comes from O₂ and the H comes from H₂ at 0 K, with no zero-point energy or correction of the molecule's binding.", "without_the_change": "It stays polar, with 100% of the bulk's polarisation across its middle.", "polarised_upwards": {"outcome": "It stays polar, with 113% of the bulk's polarisation across its middle.", "shift_of_the_top's_electron_barrier_eV": {"r²SCAN+rVV10": 0.36, "PBEsol": 0.35, "LDA": 0.34, "RPBE": 0.33, "TASK": 0.4, "the_methods_agree_in_sign": "yes"}, "energy_of_the_change_eV_for_each_OH_added": {"r²SCAN+rVV10": -2.32, "PBEsol": -2.26, "LDA": -2.75, "RPBE": -1.65, "the_methods_agree_in_sign": "yes", "PBEsol_on_a_finer_k-mesh": -2.27}}, "polarised_downwards": {"outcome": "It stays polar, with 78% of the bulk's polarisation across its middle.", "shift_of_the_top's_electron_barrier_eV": {"r²SCAN+rVV10": 0.53, "PBEsol": 0.48, "LDA": 0.48, "RPBE": 0.5, "TASK": 0.62, "the_methods_agree_in_sign": "yes"}, "energy_of_the_change_eV_for_each_OH_added": {"r²SCAN+rVV10": -1.97, "PBEsol": -1.97, "LDA": -2.45, "RPBE": -1.41, "the_methods_agree_in_sign": "yes", "PBEsol_on_a_finer_k-mesh": -2.07}}}, "polarised_upwards": {"outcome": "It stays polar, with 113% of the bulk's polarisation across its middle.", "between_the_outermost_cation_planes_A": 14.7, "barriers_at_the_bottom_and_top_eV": {"HSE06's edges on r²SCAN+rVV10's line-up": {"for_electrons": [2.93, 3.19], "for_holes": [2.82, 2.56]}, "r²SCAN+rVV10": {"for_electrons": [2.51, 2.77], "for_holes": [2.08, 1.82]}, "PBEsol": {"for_electrons": [2.2, 2.45], "for_holes": [1.81, 1.57]}, "LDA": {"for_electrons": [2.14, 2.39], "for_holes": [1.82, 1.57]}, "RPBE": {"for_electrons": [2.26, 2.49], "for_holes": [1.88, 1.64]}, "TASK": {"for_electrons": [2.99, 3.26], "for_holes": [2.32, 2.05]}, "PBEsol_on_a_finer_k-mesh": {"for_electrons": [2.19, 2.43], "for_holes": [1.83, 1.58]}}, "upward_field_in_the_film_MV_per_cm": {"r²SCAN+rVV10": 1.8, "PBEsol": 1.7, "LDA": 1.7, "RPBE": 1.6, "TASK": 1.8}, "r²SCAN+rVV10_in_the_middle": {"upward_polarisation_of_its_structure_at_no_field_uC_per_cm2": 36.0, "upward_displacement_field_uC_per_cm2": 36.8, "strain_across_the_film_percent": -0.3}, "r²SCAN+rVV10_cation_planes_from_the_bottom": {"height_A": [0.0, 2.94, 5.89, 8.84, 11.77, 14.7], "cations'_offset_above_their_layer's_anions_A": [0.14, 0.19, 0.19, 0.19, 0.19, 0.24], "that_offset_in_the_bulk_A": [0.17, 0.17, 0.17, 0.17, 0.17, 0.17], "states_at_the_Fermi_level_per_eV_and_cation": [0.028, 0.0019, 9.8e-05, 8.1e-05, 0.0017, 0.024], "cations'_mean_Bader_charge_e": [2.63, 2.67, 2.67, 2.67, 2.67, 2.64]}, "r²SCAN+rVV10_interfaces": {"bottom": {"outermost_cations_to_the_electrode's_first_plane_A": 3.04, "that_plane's_buckling_A": 0.15, "outermost_non-metals'_heights_beyond_those_cations_A": {"O": [0.52, 0.78, 0.91, 1.1]}, "contacts_from_the_film_to_the_electrode": [{"pair": "O–Pt", "per_nm2": 6.6, "shortest_and_mean_A": [2.01, 2.11]}, {"pair": "Hf–Pt", "per_nm2": 13.3, "shortest_and_mean_A": [3.05, 3.46]}, {"pair": "Zr–Pt", "per_nm2": 11.0, "shortest_and_mean_A": [3.14, 3.44]}], "Bader_charge_of_the_electrode's_nearer_half_e_per_nm2": 0.51, "outermost_non-metals'_mean_Bader_charges_e": {"O": -1.21}, "search": "Of 192 structures relaxed on PET-MAD, no other was distinct and low enough to try in DFT."}, "top": {"outermost_cations_to_the_electrode's_first_plane_A": 3.32, "that_plane's_buckling_A": 0.29, "outermost_non-metals'_heights_beyond_those_cations_A": {"H": [1.58, 1.65], "O": [-0.6, 0.66, 0.9, 0.97, 1.21, 1.39]}, "contacts_from_the_film_to_the_electrode": [{"pair": "O–Pt", "per_nm2": 8.8, "shortest_and_mean_A": [2.07, 2.19]}, {"pair": "Hf–Pt", "per_nm2": 6.6, "shortest_and_mean_A": [3.32, 3.49]}, {"pair": "Zr–Pt", "per_nm2": 4.4, "shortest_and_mean_A": [3.52, 3.53]}], "bonds_between_non-metals": [{"pair": "O–H", "per_nm2": 4.4, "shortest_and_mean_A": [0.98, 0.99]}], "the_film_is_reconstructed_here": "Its atoms under the outermost cations lie up to 0.5 Å from the bulk's sites.", "Bader_charge_of_the_electrode's_nearer_half_e_per_nm2": 0.5, "outermost_non-metals'_mean_Bader_charges_e": {"H": 0.59, "O": -1.25}, "search": "PET-MAD relaxed 192 structures, and DFT tried 4. In J/m² over the chosen one they had 0.00, 0.03, 0.13, 0.18 in r²SCAN+rVV10, roughly, and 0.00, 0.04, 0.11, 0.12 on PET-MAD."}}, "r²SCAN+rVV10_structure": {"formula": "O50Hf12Zr12H2Pt35", "cell_A": [[-3.486, 6.227, 0.0], [-7.27, 0.0, 0.0], [1.107, 1.299, 30.621]], "only_these_atoms_are_printed": "those from 0.7 Å inside the outermost cations' planes to 3.7 Å outside", "atoms_x_y_z_A": "Pt -10.22 6.06 -3.11; Pt -8.20 4.24 -3.11; Pt -6.15 2.46 -3.08; Pt -5.60 5.13 -3.03; Pt -4.13 0.67 -3.00; Pt -1.52 1.54 -2.98; Pt -3.56 3.37 -2.96; O -8.15 4.23 -1.10; O -1.36 1.33 -0.91; O -3.60 3.89 -0.78; O -5.88 0.91 -0.52; O -5.77 5.02 -0.28; Hf -3.81 5.92 -0.18; Zr -7.63 5.94 -0.02; Zr -5.43 2.91 0.03; Hf -1.94 2.96 0.17; O -3.68 1.72 0.53; O -8.86 3.44 14.10; O -5.23 5.26 14.15; Hf -6.96 4.10 14.59; Zr -3.47 3.96 14.63; Zr -1.29 1.12 14.68; Hf -4.91 1.06 14.91; O -10.27 6.08 15.36; O -3.04 1.79 15.60; O -5.26 3.20 15.67; O -7.60 5.51 15.91; O -7.67 2.55 16.09; H -6.76 2.26 16.29; H -10.24 5.93 16.35; Pt -5.28 3.60 17.90; Pt -3.25 1.82 17.92; Pt -7.34 5.38 17.96; Pt -2.70 4.47 18.03; Pt -1.22 0.03 18.05; Pt -5.86 0.91 18.09; Pt -7.94 2.71 18.19"}}, "polarised_downwards": {"outcome": "It stays polar, with 78% of the bulk's polarisation across its middle.", "between_the_outermost_cation_planes_A": 14.74, "barriers_at_the_bottom_and_top_eV": {"HSE06's edges on r²SCAN+rVV10's line-up": {"for_electrons": [2.79, 3.35], "for_holes": [2.95, 2.39]}, "r²SCAN+rVV10": {"for_electrons": [2.37, 2.93], "for_holes": [2.22, 1.66]}, "PBEsol": {"for_electrons": [2.08, 2.58], "for_holes": [1.94, 1.44]}, "LDA": {"for_electrons": [2.02, 2.52], "for_holes": [1.94, 1.44]}, "RPBE": {"for_electrons": [2.14, 2.65], "for_holes": [1.99, 1.48]}, "TASK": {"for_electrons": [2.81, 3.48], "for_holes": [2.5, 1.83]}, "PBEsol_on_a_finer_k-mesh": {"for_electrons": [2.09, 2.59], "for_holes": [1.92, 1.42]}}, "upward_field_in_the_film_MV_per_cm": {"r²SCAN+rVV10": 3.8, "PBEsol": 3.4, "LDA": 3.4, "RPBE": 3.5, "TASK": 4.5}, "r²SCAN+rVV10_in_the_middle": {"upward_polarisation_of_its_structure_at_no_field_uC_per_cm2": -25.1, "upward_displacement_field_uC_per_cm2": -23.3, "strain_across_the_film_percent": 0.1}, "r²SCAN+rVV10_cation_planes_from_the_bottom": {"height_A": [0.0, 2.93, 5.89, 8.84, 11.8, 14.74], "cations'_offset_above_their_layer's_anions_A": [-0.2, -0.14, -0.14, -0.14, -0.14, -0.15], "that_offset_in_the_bulk_A": [-0.17, -0.17, -0.17, -0.17, -0.17, -0.17], "states_at_the_Fermi_level_per_eV_and_cation": [0.044, 0.0027, 0.00014, 5.1e-05, 0.00074, 0.013], "nearest_phase_of_each_layer": ["polar downwards, but distorted", "polar downwards", "polar downwards", "polar downwards", "polar downwards", null], "cations'_mean_Bader_charge_e": [2.58, 2.67, 2.67, 2.67, 2.68, 2.66]}, "r²SCAN+rVV10_interfaces": {"bottom": {"outermost_cations_to_the_electrode's_first_plane_A": 2.78, "that_plane's_buckling_A": 0.26, "outermost_non-metals'_heights_beyond_those_cations_A": {"O": [-0.21, 0.6, 0.79, 0.83]}, "contacts_from_the_film_to_the_electrode": [{"pair": "O–Pt", "per_nm2": 6.6, "shortest_and_mean_A": [2.06, 2.13]}, {"pair": "Zr–Pt", "per_nm2": 15.5, "shortest_and_mean_A": [2.89, 3.34]}, {"pair": "Hf–Pt", "per_nm2": 13.3, "shortest_and_mean_A": [2.91, 3.29]}], "Bader_charge_of_the_electrode's_nearer_half_e_per_nm2": -1.51, "outermost_non-metals'_mean_Bader_charges_e": {"O": -1.23}, "search": "PET-MAD relaxed 192 structures, and DFT tried 3. In J/m² over the chosen one they had 0.00, 0.00, 0.25 in r²SCAN+rVV10, roughly, and -0.01, 0.00, 0.18 on PET-MAD."}, "top": {"outermost_cations_to_the_electrode's_first_plane_A": 3.63, "that_plane's_buckling_A": 0.25, "outermost_non-metals'_heights_beyond_those_cations_A": {"H": [1.53, 1.6], "O": [0.44, 0.7, 1.11, 1.31, 1.76, 2.04]}, "contacts_from_the_film_to_the_electrode": [{"pair": "O–Pt", "per_nm2": 11.0, "shortest_and_mean_A": [2.0, 2.19]}, {"pair": "Hf–Pt", "per_nm2": 2.2, "shortest_and_mean_A": [3.6, 3.6]}], "bonds_between_non-metals": [{"pair": "O–H", "per_nm2": 4.4, "shortest_and_mean_A": [1.0, 1.01]}], "Bader_charge_of_the_electrode's_nearer_half_e_per_nm2": 2.51, "outermost_non-metals'_mean_Bader_charges_e": {"H": 0.64, "O": -1.21}, "search": "PET-MAD relaxed 192 structures, and DFT tried 4. In J/m² over the chosen one they had 0.00, 0.02, 0.21, 0.05 in r²SCAN+rVV10, roughly, and 0.00, 0.02, 0.10, 0.10 on PET-MAD."}}, "r²SCAN+rVV10_structure": {"formula": "O50Hf12Zr12H2Pt35", "cell_A": [[-3.486, 6.227, 0.0], [-7.27, 0.0, 0.0], [2.12, -0.8, 30.725]], "only_these_atoms_are_printed": "those from 0.7 Å inside the outermost cations' planes to 3.7 Å outside", "atoms_x_y_z_A": "Pt -5.75 3.09 -2.87; Pt -7.82 4.89 -2.86; Pt -8.41 2.20 -2.85; Pt -6.33 0.43 -2.83; Pt -5.12 5.80 -2.73; Pt -3.15 3.99 -2.72; Pt -3.72 1.34 -2.61; O -5.97 2.94 -0.83; O -8.06 4.71 -0.79; O -4.52 6.21 -0.60; Zr -9.96 5.06 -0.07; Hf -6.15 4.96 -0.05; Zr -7.80 2.05 -0.03; Hf -4.29 2.06 0.15; O -2.39 2.82 0.21; O -6.00 0.85 0.56; O -7.66 4.36 14.13; Hf -2.08 3.12 14.61; Zr -3.66 0.12 14.69; Zr -5.93 3.18 14.75; O -5.49 1.03 14.82; Hf -0.20 0.14 14.91; O -5.36 5.18 15.18; O -7.73 2.12 15.44; O -2.67 4.76 15.85; O -3.13 1.88 16.05; H -4.03 2.25 16.27; H -8.55 5.14 16.34; O -7.57 5.35 16.50; O -5.43 2.79 16.78; Pt -9.96 4.85 18.23; Pt -5.85 1.33 18.29; Pt -1.18 0.42 18.36; Pt -5.26 4.01 18.40; Pt -3.15 2.18 18.42"}}, "notes_on_the_results": {"doubts": ["With the film polarised upwards, the bottom electrode's planes 1 and 2, counted from the film, slid over the next by up to 0.7 Å, out of its crystal's stacking.", "With the film polarised upwards, the top electrode's planes 1 and 2, counted from the film, slid over the next by up to 0.7 Å, out of its crystal's stacking.", "With the film polarised downwards, the bottom electrode's planes 1 and 2, counted from the film, slid over the next by up to 0.7 Å, out of its crystal's stacking.", "With the film polarised downwards, the top electrode's planes 1 and 2, counted from the film, slid over the next by up to 0.7 Å, out of its crystal's stacking.", "In the capacitor that it's compared with, the bottom electrode's planes 1 and 2, counted from the film, slid over the next by up to 0.7 Å, out of its crystal's stacking.", "In the capacitor that it's compared with, the top electrode's planes 1 and 2, counted from the film, slid over the next by up to 0.7 Å, out of its crystal's stacking."]}, "run_times": ["r²SCAN+rVV10 relaxation of the film's bulk crystal in VASP (12 atoms): 830 s on 32 vCPUs (AMD EPYC).", "r²SCAN+rVV10, PBEsol, LDA, RPBE, TASK band edges of the film's bulk crystal in VASP (12 atoms): 117 s on 32 vCPUs (AMD EPYC).", "HSE06 band edges of the film's bulk crystal in VASP (12 atoms): 3,415 s on 32 vCPUs (AMD EPYC).", "r²SCAN+rVV10 Berry phases and PBEsol optical permittivity of the film's bulk crystal in VASP (12 atoms): 938 s on 32 vCPUs (AMD EPYC).", "r²SCAN+rVV10 relaxation of an electrode's bulk crystal in VASP (4 atoms): 309 s on 16 vCPUs (AMD EPYC).", "r²SCAN+rVV10 relaxation and single points of a molecule in VASP, 2 runs (2 atoms): 117 to 313 s each on 16 vCPUs (AMD EPYC).", "search for an interface's structure with the learned potential PET-MAD, 4 runs (71 to 75 atoms): 346 to 613 s each on 32 vCPUs (AMD EPYC, Intel Xeon).", "first relaxation of a capacitor with the learned potential PET-MAD, 14 runs (83 to 111 atoms): 13 to 26 s each on 8 vCPUs (AMD EPYC, Intel Xeon).", "r²SCAN+rVV10 relaxation of a capacitor in VASP, with steps from PET-MAD, 15 runs (83 to 111 atoms): 822 to 4,851 s each on 32 vCPUs (AMD EPYC, Intel Xeon).", "r²SCAN+rVV10 single point of a capacitor in VASP, with Bader charges by critic2, 3 runs (107 to 111 atoms): 837 to 1,196 s each on 32 vCPUs (AMD EPYC).", "PBEsol, LDA, RPBE single points of a capacitor in VASP, 3 runs (107 to 111 atoms): 894 to 1,374 s each on 32 vCPUs (AMD EPYC, Intel Xeon).", "PBEsol single point of a capacitor in VASP, 3 runs (107 to 111 atoms): 907 to 1,143 s each on 32 vCPUs (AMD EPYC, Intel Xeon).", "r²SCAN+rVV10 single point of a capacitor with spin in VASP, 3 runs (107 to 111 atoms): 2,291 to 2,815 s each on 32 vCPUs (AMD EPYC, Intel Xeon).", "TASK single point of a capacitor in VASP, 3 runs (107 to 111 atoms): 1,055 to 1,346 s each on 32 vCPUs (AMD EPYC, Intel Xeon).", "r²SCAN+rVV10 band edges and Berry phase of a crystal that repeats the film's middle in VASP, 3 runs (12 atoms): 76 to 82 s each on 32 vCPUs (AMD EPYC, Intel Xeon)."]}